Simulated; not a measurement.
{"formula": "B2SeS2", "space_group": "I4_1md", "property": "second-order optical susceptibility", "method": {"name": "r²SCAN perturbation theory to third order, for the electrons at low frequency with the ions held", "program": "The DFT code, with our own scripts for the figures over directions", "known_error": "In our tests on 17 crystals with gaps over 1.5 eV in r²SCAN, a main entry was typically 15% from the one measured with infrared light and at worst 3 times it, in NaNO₂, and small entries were far rougher."}, "notes": ["The response has local fields but no excitons, and keeps r²SCAN's own gap, which is about 2.4 eV on its k-mesh, though a mesh can miss the band edges.", "d is half of χ⁽²⁾, in Voigt's notation with x, y and z along a, b and c. Symmetry, and Kleinman's at low frequency, gives the entries that aren't listed, and all change sign in the inverted crystal.", "A powder's d is Kurtz and Perry's root mean square over orientations, which ignores phase matching. The largest d is a size, without its sign.", "The remaining notes are on the crystal's structure and ground state.", "The gap in r²SCAN is typically 20 to 30% too narrow, by our tests."], "structure": {"cell": {"a": 6.008, "c": 8.811}, "sites": [["B", "8b", 0, 0.2235, 0], ["Se", "4a", 0, 0, 0.6168], ["S", "8b", 0, 0.2641, 0.2163]], "relaxed_in": "r²SCAN", "starting_structure": "a calculated one from the Alexandria database"}, "values": {"powder_d_pm_per_V": 3.21, "largest_d_with_pump_and_harmonic_polarised_alike_pm_per_V": 4.0, "light_polarised_for_that_d": "at θ = 34° from z, at any φ", "d_pm_per_V": {"d33": 3.76, "d31": 2.39}, "refractive_indices_for_light_polarised": {"across c": 2.514, "along c": 2.422}, "miller_ratio_pm_per_V": 0.023}, "ground_state": {"method": "r²SCAN", "program": "dft", "energy_above_hull_meV_per_atom": 59, "magnetic_order": "none"}, "notes_on_the_results": {"notes": ["Miller's ratio is the powder's d over the cube of the mean linear susceptibility. The run bounds its own numerical error at 0.01 pm/V in an entry of d."]}, "run_times": {"this_property": ["r²SCAN DFPT Raman tensors and χ⁽²⁾ with their ground state (10 atoms, 4×4×4 k-mesh, 6×6×6 k-mesh for the density and further k-points of its own for the field's response): 38 s on 16 vCPUs (AMD EPYC)."]}}